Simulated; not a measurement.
{"material": "amorphous Si₈₆Ca₁₄ oxynitride with 64% N", "family": "silicate glasses and oxynitrides", "design": {"base": "Si", "second": "Ca", "second_percent": 14, "third": null, "third_percent": 0, "fourth": null, "fourth_percent": 0, "nitrogen": 64}, "nominal_atomic_percent": {"Ca": 5.81, "N": 37.43, "O": 21.06, "Si": 35.7}, "method": "One cell of this glass, which learned potentials quenched from the melt and DFT then relaxed. One cell's values scatter about the glass's. Springs kept the hot anions from pairing. So fast a quench leaves more disorder than a real glass has, and the composition may really crystallise or unmix. VASP then calculated the cells in r²SCAN+rVV10 at one k-point, without spin. A cell counts as relaxed if no force is over 0.15 eV/Å. A learned potential proposes how the ions follow a strain or a field, and directions in which it slides are pinned. That can leave one cell's modulus a fifth too high. The moduli are Voigt's averages, an upper bound. Neighbours are counted within 1.32 times the cation's usual distance to its three nearest anions, and their means are over the cations. The mean bond length averages each kind of bond's median. The formation energy is from the elements' crystals and molecules, whose runs had their own cutoff and k-meshes, with no correction. The electrons' responses are plain r²SCAN's. The spectrum is of independent electrons on a finer mesh, with the empty bands raised by HSE06's shift. Tauc's line is fitted where α is 30,000 to 200,000 per cm, and no gap is given where it ends well below the cells' lowest transitions. The index is at 633 nm, from ε∞ in a finite field, with that spectrum's dispersion.", "check_against_measurements": {"summary": "Against measurements on dense films and bulk glasses of oxides and oxynitrides, this method's mean error, and its root-mean-square error in a change, were: density 1% low and 5% (45 cases); Young's modulus 18% low and 21% (29 cases); index 1% high and 3% (34 cases); dielectric constant κ 3% low and 37% (76 cases); Tauc gap 13% low and 23% (31 cases, and 1 with no value). Over amorphous materials of all sorts, they were 1% high and 2% for 50 bond lengths, and 1% high and 13% for 53 coordination numbers. No formation energy or thermal conductivity was compared.", "properties": {"density": {"bar": "met", "least_change_taken_as_resolved": "12%"}, "Young's modulus": {"bar": "missed, with an error in a change of 21% (23% among films), against a bar of 11% and 64% for predicting no change", "least_change_taken_as_resolved": "26%"}, "refractive index": {"bar": "missed, with an error in a change of 4.1% among films, against a bar of 3.5% and 19% for predicting no change", "least_change_taken_as_resolved": "7%"}, "dielectric constant κ": {"bar": "missed, with an error in a change of 37% (45% among films), against a bar of 15% and 90% for predicting no change", "least_change_taken_as_resolved": "45%"}, "Tauc gap": {"bar": "missed, with an error in a change of 23%, against a bar of 9% and 39% for predicting no change", "least_change_taken_as_resolved": "26%"}, "mean bond length": {"bar": "missed, with an error in a change of 2.7% among films, against a bar of 2% and 22% for predicting no change", "least_change_taken_as_resolved": "4%"}, "mean coordination number": {"bar": "missed, with an error in a change of 13% (15% among films), against a bar of 10% and 69% for predicting no change", "least_change_taken_as_resolved": "17%"}}}, "atoms_in_the_cell": {"Ca": 6, "N": 38, "O": 21, "Si": 36}, "density_g_per_cm3": 2.827, "youngs_modulus_gpa": 158.089, "mean_coordination": 4.286, "mean_bond_length_angstrom": 1.881, "formation_energy_ev_per_atom": -1.756, "static_dielectric_constant": 7.9, "refractive_index": 1.853, "tauc_gap_ev": 4.794, "bulk_modulus_gpa": 111.374, "shear_modulus_gpa": 62.564, "electronic_dielectric_constant": 3.35, "hse06_gap_between_levels_at_gamma_ev": 4.111, "failures": [], "structure_from_the_learned_potential": {"cubic_cell_side_angstrom": 10.777, "positions_angstrom": {"Ca": [[5.237, 5.546, 1.151], [2.273, 9.478, 8.966], [2.473, 4.049, 1.856], [7.747, 5.974, 8.39], [5.04, 3.497, 4.74], [7.919, 8.96, 0.698]], "N": [[7.36, 0.386, 4.765], [9.298, 4.124, 2.178], [7.478, 3.199, 8.687], [5.819, 8.94, 9.086], [3.241, 5.76, 8.119], [10.225, 0.251, 5.144], [5.101, 10.002, 0.394], [2.262, 9.539, 4.823], [9.252, 1.558, 2.846], [2.192, 10.724, 0.595], [10.73, 0.367, 10.709], [0.711, 2.602, 1.21], [0.068, 8.559, 0.854], [3.609, 6.251, 3.044], [9.26, 7.837, 9.406], [6.275, 3.53, 0.523], [4.131, 1.701, 0.562], [5.07, 8.562, 4.372], [8.429, 10.471, 9.669], [6.014, 9.872, 6.549], [8.795, 2.283, 0.159], [2.142, 6.695, 5.539], [4.546, 3.055, 8.763], [2.429, 4.013, 4.471], [4.507, 5.87, 5.453], [1.254, 0.086, 7.336], [3.308, 5.033, 10.532], [8.045, 8.172, 4.717], [10.135, 1.947, 8.592], [9.427, 6.618, 6.647], [0.169, 8.622, 5.711], [10.333, 4.042, 4.84], [3.506, 7.843, 10.278], [8.858, 6.913, 2.226], [1.953, 1.977, 9.369], [8.805, 9.508, 6.968], [10.688, 6.125, 0.707], [7.442, 3.117, 4.168]], "O": [[6.375, 7.511, 6.694], [4.519, 0.518, 4.913], [6.362, 6.449, 3.362], [8.4, 1.556, 6.762], [0.367, 10.442, 2.657], [9.156, 4.188, 7.144], [5.74, 5.498, 9.144], [8.374, 5.012, 10.585], [6.183, 7.537, 0.635], [3.865, 8.173, 7.21], [6.302, 1.004, 9.114], [6.392, 1.372, 2.321], [4.623, 3.422, 2.559], [1.025, 1.896, 4.018], [5.794, 1.952, 6.653], [1.147, 2.736, 6.649], [3.968, 0.334, 8.962], [3.792, 10.388, 2.699], [0.709, 7.412, 3.346], [1.221, 7.158, 9.372], [8.463, 5.468, 4.5]], "Si": [[1.083, 3.192, 5.045], [4.863, 6.866, 3.996], [3.802, 0.07, 1.159], [7.646, 3.456, 10.434], [5.917, 0.56, 5.758], [7.577, 1.597, 3.463], [6.031, 2.365, 8.266], [2.757, 6.452, 9.702], [9.195, 5.455, 1.166], [10.603, 7.321, 2.009], [0.654, 10.121, 1.089], [10.608, 0.865, 3.621], [9.593, 5.175, 5.918], [3.472, 6.609, 6.684], [8.87, 3.91, 3.825], [5.423, 8.588, 7.513], [5.413, 10.54, 9.573], [10.665, 7.403, 10.275], [0.962, 1.666, 7.899], [4.312, 4.764, 9.117], [5.046, 8.322, 10.593], [0.864, 10.191, 5.863], [8.882, 9.291, 8.649], [9.817, 2.602, 1.509], [1.26, 1.474, 0.094], [3.858, 9.913, 4.239], [7.922, 6.819, 3.675], [8.875, 2.722, 7.769], [6.507, 8.646, 5.392], [3.636, 1.88, 9.62], [9.413, 1.033, 9.922], [1.403, 7.995, 4.766], [9.365, 8.137, 6.005], [2.949, 5.572, 4.485], [5.432, 2.51, 1.493], [8.722, 0.218, 5.918]]}}, "structure_relaxed_by_dft": {"cubic_cell_side_angstrom": 10.758, "positions_angstrom": {"Ca": [[5.22, 5.532, 1.169], [2.265, 9.479, 8.98], [2.462, 4.043, 1.862], [7.744, 5.964, 8.374], [5.023, 3.486, 4.726], [7.884, 8.921, 0.709]], "N": [[7.349, 0.382, 4.75], [9.276, 4.117, 2.181], [7.465, 3.2, 8.672], [5.812, 8.908, 9.073], [3.223, 5.742, 8.109], [10.208, 0.258, 5.142], [5.099, 9.982, 0.392], [2.263, 9.52, 4.816], [9.229, 1.538, 2.827], [2.193, 10.708, 0.597], [10.724, 0.357, 10.667], [0.709, 2.602, 1.203], [0.078, 8.542, 0.847], [3.604, 6.238, 3.028], [9.224, 7.817, 9.4], [6.255, 3.541, 0.52], [4.124, 1.698, 0.557], [5.07, 8.552, 4.352], [8.397, 10.452, 9.671], [6.006, 9.853, 6.537], [8.779, 2.291, 0.154], [2.124, 6.676, 5.535], [4.54, 3.047, 8.742], [2.424, 4.004, 4.45], [4.489, 5.86, 5.438], [1.247, 0.073, 7.339], [3.304, 5.022, 10.515], [8.041, 8.17, 4.709], [10.118, 1.943, 8.577], [9.42, 6.617, 6.657], [0.162, 8.611, 5.687], [10.324, 4.046, 4.836], [3.486, 7.835, 10.277], [8.847, 6.895, 2.227], [1.953, 1.97, 9.345], [8.785, 9.502, 6.963], [10.675, 6.105, 0.701], [7.424, 3.123, 4.156]], "O": [[6.37, 7.491, 6.675], [4.51, 0.523, 4.902], [6.356, 6.435, 3.356], [8.372, 1.561, 6.748], [0.363, 10.409, 2.655], [9.141, 4.182, 7.128], [5.732, 5.492, 9.097], [8.356, 5.016, 10.564], [6.168, 7.51, 0.644], [3.856, 8.151, 7.2], [6.302, 0.993, 9.069], [6.375, 1.377, 2.317], [4.609, 3.418, 2.555], [1.024, 1.889, 4.004], [5.78, 1.958, 6.632], [1.162, 2.722, 6.631], [3.969, 0.326, 8.948], [3.784, 10.363, 2.688], [0.72, 7.372, 3.338], [1.215, 7.155, 9.345], [8.459, 5.473, 4.506]], "Si": [[1.085, 3.183, 5.033], [4.854, 6.855, 3.985], [3.803, 0.07, 1.153], [7.627, 3.459, 10.415], [5.909, 0.559, 5.747], [7.563, 1.6, 3.459], [6.024, 2.368, 8.243], [2.749, 6.443, 9.69], [9.181, 5.441, 1.165], [10.595, 7.306, 2.0], [0.656, 10.103, 1.084], [10.585, 0.857, 3.615], [9.588, 5.179, 5.917], [3.455, 6.591, 6.677], [8.855, 3.915, 3.83], [5.416, 8.568, 7.499], [5.42, 10.513, 9.553], [10.639, 7.385, 10.249], [0.96, 1.657, 7.887], [4.301, 4.751, 9.097], [5.032, 8.301, 10.579], [0.867, 10.175, 5.855], [8.849, 9.275, 8.646], [9.799, 2.595, 1.506], [1.265, 1.476, 0.091], [3.854, 9.896, 4.229], [7.913, 6.817, 3.674], [8.861, 2.72, 7.757], [6.501, 8.634, 5.379], [3.634, 1.876, 9.599], [9.388, 1.029, 9.906], [1.398, 7.978, 4.759], [9.349, 8.13, 6.004], [2.937, 5.566, 4.471], [5.421, 2.509, 1.485], [8.707, 0.219, 5.91]]}}, "run_times": ["melt and quench on the learned potential PET-MAD-S 1.6 (with VASP's single points, to correct its pressure), 6 runs (97 to 101 atoms): 4,890 to 7,590 s each on 4 vCPUs (AMD EPYC, Intel Xeon).", "r²SCAN+rVV10 relaxation in VASP, 6 runs (97 to 101 atoms): 204 to 610 s each on 16 vCPUs (AMD EPYC, Intel Xeon).", "r²SCAN response to a field in VASP, 4 runs (97 to 101 atoms): 793 to 1,338 s each on 16 vCPUs (AMD EPYC, Intel Xeon).", "r²SCAN+rVV10 force constants in VASP, 4 runs (97 to 101 atoms): 364 to 515 s each on 16 vCPUs (AMD EPYC, Intel Xeon).", "r²SCAN+rVV10 elastic constants in VASP, 6 runs (97 to 101 atoms): 708 to 874 s each on 16 vCPUs (AMD EPYC).", "HSE06 levels in VASP, 4 runs (97 to 101 atoms): 126 to 147 s each on 16 vCPUs (AMD EPYC, Intel Xeon).", "r²SCAN optical spectrum in VASP, 4 runs (97 to 101 atoms): 318 to 595 s each on 16 vCPUs (AMD EPYC, Intel Xeon)."]}